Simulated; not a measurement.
{"formula": "Ba2ZnTeO6", "space_group": "Fm-3m", "property": "electronic permittivity and Born charges", "method": {"name": "HSE06 perturbation theory, with the ions held, on the structure from r²SCAN", "program": "dft", "known_error": "In our tests of HSE06 on 19 crystals without moments, the electronic permittivity was typically 2% from the measured one, and at worst 35% too low."}, "notes": ["The indices and the reflectance, at normal incidence, hold well below the gap and above the vibrations, and the polarisability is by Clausius and Mossotti's relation.", "Tensors have x along a and y in the plane of a and b, and a Born tensor is that of the atom at its site's listed position, with a row for each direction of the field.", "The structure's stability wasn't tested in HSE06.", "The values leave out spin–orbit coupling.", "The remaining notes are on the crystal's structure and ground state.", "The gap of an oxide of Zn, Cd, In or tetravalent Sn in r²SCAN is often half the real one."], "values": {"electronic_permittivity": 4.01, "refractive_index": 2.0, "principal_refractive_indices": [2.002, 2.002, 2.002], "birefringence": 0.0, "reflectance_below_the_gap": 0.111, "electronic_polarisability_Å3_per_formula_unit": 16.2, "electronic_permittivity_tensor": [[4.01, 0, 0], [0, 4.01, 0], [0, 0, 4.01]], "born_charges_e": [{"site": "Ba", "mean": 2.76}, {"site": "Zn", "mean": 2.93}, {"site": "Te", "mean": 4.97}, {"site": "O", "mean": -2.24, "tensor": [[-3.02, 0, 0], [0, -1.84, 0], [0, 0, -1.84]]}]}, "structure": {"cell": {"a": 8.148}, "sites": [["Ba", "8c", 0.25, 0.25, 0.25], ["Zn", "4a", 0, 0, 0], ["Te", "4b", 0.5, 0.5, 0.5], ["O", "24e", 0.2617, 0, 0]], "relaxed_in": "r²SCAN", "starting_structure": "a calculated one from the Materials Project"}, "ground_state": {"method": "r²SCAN", "program": "dft", "energy_above_hull_meV_per_atom": 0, "magnetic_order": "none"}, "run_times": {"this_property": ["HSE06 single point (10 atoms, 3×3×3 k-mesh): 16 s on 16 vCPUs (AMD EPYC).", "HSE06 DFPT permittivity and Born charges with their ground state (10 atoms, 3×3×3 k-mesh, 4×4×4 k-mesh for the field's response in a reduced basis, 2×2×2 k-mesh for the exact exchange in that response): 92 s on 16 vCPUs (AMD EPYC).", "Together these used 29 vCPU-minutes."]}}